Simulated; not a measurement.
{"series": "Loss of Et from InEtₙH₃₋ₙ as a radical, in the gas", "what_changes": "the number of Et ligands, n", "about": "These values are gathered from the members' own records, and the series may have further members that aren't given here. A pair of members is compared in the methods that have both. The methods disagree on it if two put it in opposite orders, each by more than any stated margin, and it's otherwise too close to tell if one is within that margin. Signs are counted likewise. A percentage is null where the mean size is within the margin. Agreement between methods doesn't show that they're right.", "quantities": [{"quantity": "the reaction's enthalpy at 298 K, in kJ/mol", "methods_and_checks": ["Single points, in Gaussian bases, on PBE0-D3(BJ) structures, with shared vibrational and spin–orbit terms. CCSD(T) is in a triple-zeta basis, with MP2's correction to quadruple zeta. A member may never have been made. The check that follows covers only the members that are marked as within it. On 36 measured main-group bond enthalpies (nearly all to H, halogens or alkyls, and none of them to Ga or In), ωB97M-V is off by a mean of 10 kJ/mol (3.1%), and passes the marks that were set beforehand."], "members": [{"member": "InH2Et", "ωB97M-V": 248.1, "PBE0-D3(BJ)": 235.2, "r²SCAN-D4": 218.3, "ωB97M(2)": 251.4, "CCSD(T)": 248.8}, {"member": "InHEt2", "ωB97M-V": 244.9, "PBE0-D3(BJ)": 230.3, "r²SCAN-D4": 213.1, "ωB97M(2)": 247.7, "CCSD(T)": 244.8}, {"member": "InEt3", "ωB97M-V": 242.4, "PBE0-D3(BJ)": 226.5, "r²SCAN-D4": 208.2, "ωB97M(2)": 244.6, "CCSD(T)": 241.6}], "agreement": {"margin": 4.0, "all methods": {"on_each_member's_sign": {"agree": 3, "disagree": 0}, "on_each_pair's_order": {"agree": 1, "disagree": 0, "too_close_to_tell": 2}}, "PBE0-D3(BJ) against ωB97M-V": {"on_each_member's_sign": {"agree": 3, "disagree": 0}, "on_each_pair's_order": {"agree": 1, "disagree": 0, "too_close_to_tell": 2}, "mean_difference": -14.5, "mean_absolute_difference_as_percent_of_the_mean_size": 5.9, "mean_absolute_difference_in_changes_between_members_as_percent_of_their_mean_size": null}, "r²SCAN-D4 against ωB97M-V": {"on_each_member's_sign": {"agree": 3, "disagree": 0}, "on_each_pair's_order": {"agree": 1, "disagree": 0, "too_close_to_tell": 2}, "mean_difference": -31.9, "mean_absolute_difference_as_percent_of_the_mean_size": 13.0, "mean_absolute_difference_in_changes_between_members_as_percent_of_their_mean_size": null}, "ωB97M(2) against ωB97M-V": {"on_each_member's_sign": {"agree": 3, "disagree": 0}, "on_each_pair's_order": {"agree": 1, "disagree": 0, "too_close_to_tell": 2}, "mean_difference": 2.77, "mean_absolute_difference_as_percent_of_the_mean_size": 1.1, "mean_absolute_difference_in_changes_between_members_as_percent_of_their_mean_size": null}, "CCSD(T) against ωB97M-V": {"on_each_member's_sign": {"agree": 3, "disagree": 0}, "on_each_pair's_order": {"agree": 1, "disagree": 0, "too_close_to_tell": 2}, "mean_difference": -0.0667, "mean_absolute_difference_as_percent_of_the_mean_size": 0.2, "mean_absolute_difference_in_changes_between_members_as_percent_of_their_mean_size": null}}}, {"quantity": "the length of the bond that breaks, in Å", "methods_and_checks": ["Relaxed in PBE0-D3(BJ), in the DFT code. On 33 measured gas-phase bond lengths, PBE0-D3(BJ) is off by a mean of 0.009 Å (0.5%), and passes the marks that were set beforehand."], "members": [{"member": "InH2Et", "PBE0-D3(BJ)": 2.166}, {"member": "InHEt2", "PBE0-D3(BJ)": 2.173}, {"member": "InEt3", "PBE0-D3(BJ)": 2.179}]}]}